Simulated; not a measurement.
{"formula": "NiRu3As4", "space_group": "Pm", "property": "relaxed structure and formation energy", "method": {"name": "r²SCAN", "program": "dft", "known_error": "On compounds other than oxides and halides in our tests, it missed measured formation enthalpies by 0.06 eV per atom and volumes by 1.6% on average. Its competing phases and elements may have used any of our builds. Put on one zero, their energies agreed within 0.13 meV per atom in nine of ten, but about one magnetic run in fifty ended in another state."}, "notes": ["A learned potential took the relaxation's first steps, and DFT finished it. No distortion of lower symmetry was looked for, except any that an order of spins or orbitals brings, so the crystal may be unstable against one.", "The hull is built from a list of measured and predicted phases of these elements, in the same method. Most of those were relaxed by a learned potential and then loosely by DFT, which in a few left the potential's cell as it was.", "In our tests the cohesive energies of 22 transition metals missed by 0.4 eV per atom on average, and a compound carries its elements' errors in proportion.", "The states at the Fermi level are averaged over about 0.1 eV.", "A label such as Ru1 counts that element's sites, in the structure's order.", "Our list of phases has no other structure of this formula, so none was compared."], "structure": {"cell": {"a": 5.483, "b": 3.587, "c": 6.111, "beta": 89.74}, "sites": [["Ni", "1a", 0, 0, 0], ["Ru", "1a", 0.5014, 0, 0.0913], ["Ru", "1b", 0.4939, 0.5, 0.4913], ["Ru", "1b", 0.9958, 0.5, 0.5947], ["As", "1a", 0.3004, 0, 0.7151], ["As", "1a", 0.7935, 0, 0.3858], ["As", "1b", 0.1919, 0.5, 0.2072], ["As", "1b", 0.691, 0.5, 0.8787]], "relaxed_in": "r²SCAN", "before_relaxation": {"source": "a guess, made by putting other elements into another crystal's structure, and relaxing or resizing it with learned potentials", "space_group": "Pm", "cell": {"a": 5.491, "b": 3.58, "c": 6.123, "beta": 90.03}, "sites": [["Ni", "1a", 0, 0, 0], ["Ru", "1a", 0.4998, 0, 0.0986], ["Ru", "1b", 0.4933, 0.5, 0.4998], ["Ru", "1b", 0.9954, 0.5, 0.6003], ["As", "1a", 0.3022, 0, 0.7225], ["As", "1a", 0.7928, 0, 0.3924], ["As", "1b", 0.1916, 0.5, 0.2146], ["As", "1b", 0.6915, 0.5, 0.8831]]}}, "values": {"formation_energy_eV_per_atom": -0.32, "energy_above_hull_meV_per_atom": 24, "cohesive_energy_eV_per_atom": 4.7, "band_gap_eV": 0.0, "states_at_fermi_level_per_eV_per_atom": 0.31, "unenhanced_sommerfeld_coefficient_mJ_per_K2_per_mol_of_atoms": 0.72, "density_g_per_cm3": 9.14, "volume_Å3_per_atom": 15.02, "magnetic_order": "none", "dimensions_of_bonding": 3, "is_polar": true, "nearest_neighbours_Å": {"Ni–As": 2.39, "Ru–As": 2.4}, "neighbours": {"Ni": "6 As at 2.39 to 2.61 Å and 4 Ru (1 at 2.79, 1 at 2.81 and 2 at 3.06 Å) [NiAs₆ octahedron, angles 74 to 104°]", "Ru1 and Ru3": "6 As at 2.40 to 2.60 Å, 2 Ni at 2.79 to 3.06 Å and 2 Ru at 2.80 to 3.03 Å [RuAs₆ octahedron, angles 73 to 104°]", "Ru2": "6 As at 2.40 to 2.61 Å and 4 Ru (1 at 2.80, 1 at 2.83 and 2 at 3.03 Å) [RuAs₆ octahedron, angles 71 to 105°]", "As1": "1 Ni at 2.39 Å and 5 Ru (2 at 2.49, 1 at 2.55 and 2 at 2.56 Å)", "As2": "5 Ru (1 at 2.42, 2 at 2.47 and 2 at 2.51 Å) and 1 Ni at 2.61 Å", "As3": "4 Ru (1 at 2.40, 2 at 2.57 and 1 at 2.60 Å) and 2 Ni at 2.44 Å", "As4": "4 Ru (1 at 2.40, 2 at 2.44 and 1 at 2.61 Å) and 2 Ni at 2.58 Å"}, "shortest_distances_of_other_pairs_Å": {"Ni–Ni": 3.59}, "lowest_mixture_of_other_formulas": [{"formula": "RuAs2", "space_group": "Pnnm", "share_of_atoms": 0.614, "formation_energy_eV_per_atom": -0.451, "structure_is_from": "the Materials Project"}, {"formula": "Ni11As8", "space_group": "P4_12_12", "share_of_atoms": 0.216, "formation_energy_eV_per_atom": -0.309, "structure_is_from": "the Materials Project"}, {"formula": "Ru", "share_of_atoms": 0.171}], "energy_above_that_mixture_meV_per_atom": 24}, "notes_on_the_results": {"notes": ["Through its 6 As, Ni shares faces with 2 Ru, edges with 2 Ni and 4 Ru, and corners with 12 Ru. Through its 6 As, Ru1 shares faces with 2 Ni, edges with 6 Ru, and corners with 4 Ni and 8 Ru (Ru–As–Ru 121 to 133°). Through its 6 As, Ru2 shares faces with 2 Ru, edges with 6 Ru, and corners with 8 Ni and 4 Ru (Ru–As–Ru 129 to 133°). Through its 6 As, Ru3 shares faces with 2 Ru, edges with 4 Ni and 2 Ru, and corners with 12 Ru (Ru–As–Ru 121 to 133°).", "The formation energy is relative to ferromagnetic fcc Ni, hcp Ru and black As (not its usual form).", "The relaxed crystal is itself among the listed phases, one built by analogy with a form of Fe₃NiAs₄.", "No lower state came from starting with parallel spins."]}, "run_times": {"relaxation_and_ground_state": ["The learned potential PET-OMat, first guess at the structure, which DFT may not use (8 atoms): 9 s on 4 vCPUs (AMD EPYC).", "r²SCAN single point, 4 runs (8 atoms): from 19 s (280 k-points, light settings) to 36 s (280 k-points, spin-polarised, light settings) on 4 vCPUs (AMD EPYC), summing to 1.8 min.", "r²SCAN single point (8 atoms, 720 k-points): 16 s on 16 vCPUs (AMD EPYC).", "r²SCAN relaxation (8 atoms, 320 k-points, 7 steps): 16 s on 16 vCPUs (AMD EPYC).", "r²SCAN single point with band energies (8 atoms, 400 k-points, bands at 486 k-points): 20 s on 16 vCPUs (AMD EPYC).", "Together these used 22 vCPU-minutes."]}}